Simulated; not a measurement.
{"material": "Pmmn CuTe(001) on Pnma GeSe(100)", "family": "metals on semiconductors and insulators", "design": {"substrate": "GeSe", "film": "CuTe", "fit": 1}, "method": "One abrupt interface between two stoichiometric slabs in vacuum, at 0 K, with the film strained to the substrate. Indices are on the axes of each space group's standard setting. Each crystal was relaxed beforehand in r²SCAN+rVV10 in VASP. The learned potential PET-MAD ranked its faces and endings, and with D3 chose the arrangement, and but for magnetic metals and some other magnets set the film's thinning and inner displacements and each slab's far face, which DFT holds as they are. r²SCAN+rVV10 in our DFT code (PAW, 480 eV, dipole correction) relaxed up to 6 Å on each side of the interface, and the same atoms of each slab alone, for up to three pairs of endings. The values are those of the pair with the highest work of separation less the cost of its two cuts, which is the potential's less what the bare slabs gain in DFT. Band edges are those of the unstrained bulk crystals in HSE06, plus any spin–orbit shift from r²SCAN in VASP, lined up by the atoms' potentials in each slab's middle, and followed to the interface along any field there.", "check_against_measurements": {"summary": "The barriers were compared with published measurements on 249 pairs, whatever face was measured and with a pair's two barriers related by its measured gap, and were 0.45 eV off for electrons and 0.53 for holes (root mean square), with the largest misses on wide gaps. Their differences between two substrates under one metal beat predicting none, though for electrons only narrowly without the gaps of over 5 eV, but those between two metals on one substrate didn't: they were 0.44 eV off against 0.38, though 70% of those measured at 0.2 eV or more had the right sign. The works were compared with those of 62 pairs, mostly from liquid drops on ceramics or glass and then raised by 28% (the median by which the solid metals' calculated surface energies exceed their liquids' measured surface tensions), and were 0.76 J/m² too high on average, most of all on nitrides, SiC and diamond, and their differences were worse than predicting none (1.04 against 0.54 J/m²). The dipole is unchecked. Where two metals' barriers were calculated to differ by 0.65 eV or more, the measured difference was typically a third of that, so a ranking of metals is the calculation's, and may not hold in real contacts. The 25 electron barriers that were calculated at 0.6 eV or less, with 1.5 eV or more for holes, were 0.5 eV too low on average. About a fifth of the library was added after this comparison: most of its magnets, ordered alloys and semimetals, every crystal of over 24 atoms, and those with Pr, Nd or a noble gas. Eleven electron barriers with those metals, seven of them Cr's, were then 0.77 eV off, or 0.43 without Cr on BN, which was 2.2 eV too low. Three more were stopped unfinished.", "properties": {"electron barrier": {"bar": "missed, with an error in a change of substrate of 0.63 eV, against a bar of 0.40 and 1.31 for predicting no change", "least_change_taken_as_resolved": "0.65 eV"}, "hole barrier": {"bar": "missed, with an error in a change of substrate of 0.80 eV, against a bar of 0.40 and 1.71 for predicting no change", "least_change_taken_as_resolved": "0.8 eV"}}, "failed": {"a barrier's change between two metals on one substrate": "an error of 0.44 eV, against a bar of 0.40 and 0.38 for predicting no change", "work of separation": "an error in a change of 1.04 J/m², against a bar of 0.45 and 0.54 for predicting no change"}}, "warnings": ["Nothing tests how far the two crystals would react in time, or whether this interface could be grown. Other faces, endings or oxygen contents can give very different values."], "caution": "Some of these results are doubtful; see the notes after them.", "substrate": {"formula": "GeSe", "space_group": "Pnma", "lattice_lengths_A": [10.904, 3.785, 4.571], "face": "(100)", "cells_in_the_ending": 1, "outer_planes_before_relaxing": "GeSe, GeSe at 2.6 Å", "on_the_relaxed_bare_face": "each element's outermost atom lies at a depth of 0.0 Å for Ge and 0.2 Å for Se", "hse06_gap_eV": 1.33, "r2scan_rvv10_gap_without_spin_orbit_coupling_eV": 1.04, "spin_orbit_coupling_included": true, "bare_ionisation_energy_eV": 4.96, "bare_electron_affinity_eV": 3.62}, "film": {"formula": "CuTe", "space_group": "Pmmn", "lattice_lengths_A": [3.195, 3.984, 7.101], "face": "(001)", "cells_in_the_ending": 1, "outer_planes_before_relaxing": "Te, Cu at 1.7 Å, Cu at 2.2 Å", "on_the_relaxed_bare_face": "each element's outermost atom lies at a depth of 0.0 Å for Te and 1.7 Å for Cu", "note": "The lattice lengths are the unstrained crystal's, and the bare levels the strained film's.", "bare_work_function_eV": 4.3}, "fit": "3 cells of CuTe(001) on 2 of GeSe(100), with [010] along [010], in 34.6 Å² and 64 atoms; the film is strained by −4.6% and −5.0% in the plane and +5.0% along its normal", "values": {"electron_barrier_eV": 0.93, "hole_barrier_eV": 0.4, "work_of_separation_J_per_m2": 0.35, "shortest_distance_across_A": 3.48, "interface_dipole_eV": -0.25}, "standard_errors": {}, "definitions": {"electron_barrier_eV": "The substrate's conduction edge less the Fermi level.", "hole_barrier_eV": "The Fermi level less the substrate's valence edge.", "work_of_separation_J_per_m2": "The energy to part the interface into two relaxed slabs, with the film still strained.", "shortest_distance_across_A": "The shortest distance between an atom of the substrate and one of the film.", "interface_dipole_eV": "How far joining raises the film's levels against the substrate's, from where a common vacuum level puts them."}, "search": ["the learned potential PET-MAD, with D3's dispersion, relaxed 32 placings, and has a work of separation of 0.34 J/m² for this one", "GeSe ends, before relaxing and in one cell of its face, in GeSe, GeSe at 2.6 Å", "CuTe ends, before relaxing and in one cell of its face, in Te, Cu at 1.7 Å, Cu at 2.2 Å"], "other_endings": [], "bonding": "shortest distance across 3.48 Å (Te–Ge, the film's atom first); contacts within 1.17 times their covalent radii and 0.7 Å of both atoms' shortest: none", "structure": {"cell_A": [[3.785, 0.0, 0.0], [0.0, 9.142, 0.0], [0.0, 0.0, 53.76]], "symbols": "Ge Se Se Ge Ge Se Se Ge Ge Se Se Ge Ge Se Se Ge Ge Se Se Ge Ge Se Se Ge Ge Se Se Ge Ge Se Se Ge Ge Se Se Ge Ge Se Se Ge Te Cu Cu Te Te Cu Cu Te Te Cu Cu Te Te Cu Cu Te Te Cu Cu Te Te Cu Cu Te", "substrate_atoms": 40, "positions_from_the_learned_potential_A": [[2.83, 2.82, 7.16], [0.94, 4.54, 7.37], [2.84, 2.26, 9.63], [0.94, 0.55, 9.84], [2.84, 4.04, 12.67], [0.95, 2.34, 12.94], [2.84, 0.05, 15.17], [0.95, 1.75, 15.44], [2.84, 2.82, 18.12], [0.95, 4.52, 18.39], [2.84, 2.23, 20.62], [0.95, 0.53, 20.89], [2.84, 4.04, 23.58], [0.95, 2.34, 23.84], [2.84, 0.05, 26.07], [0.95, 1.75, 26.34], [2.91, 2.87, 29.16], [1.02, 4.59, 29.32], [2.91, 2.33, 31.67], [1.02, 0.6, 31.87], [2.83, 7.39, 7.16], [0.94, 9.11, 7.37], [2.84, 6.83, 9.63], [0.94, 5.12, 9.84], [2.84, 8.61, 12.67], [0.95, 6.91, 12.94], [2.84, 4.62, 15.17], [0.95, 6.33, 15.44], [2.84, 7.39, 18.12], [0.95, 9.09, 18.39], [2.84, 6.81, 20.62], [0.95, 5.1, 20.89], [2.84, 8.61, 23.58], [0.95, 6.91, 23.84], [2.84, 4.62, 26.07], [0.95, 6.33, 26.34], [2.91, 7.43, 29.23], [1.01, 0.01, 29.4], [2.91, 6.84, 31.72], [1.02, 5.1, 31.83], [2.96, 6.45, 46.6], [1.06, 6.46, 44.87], [2.96, 4.94, 44.28], [1.07, 4.93, 42.55], [2.95, 6.44, 39.32], [1.06, 6.44, 37.59], [2.95, 4.9, 37.02], [1.06, 4.92, 35.28], [2.96, 0.36, 46.6], [1.06, 0.37, 44.87], [2.96, 7.99, 44.28], [1.07, 7.98, 42.55], [2.95, 0.35, 39.3], [1.06, 0.33, 37.58], [2.95, 7.95, 36.99], [1.05, 7.96, 35.26], [2.96, 3.4, 46.6], [1.06, 3.42, 44.87], [2.96, 1.9, 44.28], [1.07, 1.88, 42.55], [2.95, 3.39, 39.32], [1.06, 3.37, 37.6], [2.95, 1.86, 36.99], [1.06, 1.88, 35.26]], "relaxed_positions_A": [[2.83, 2.82, 7.16], [0.94, 4.54, 7.37], [2.84, 2.26, 9.63], [0.94, 0.55, 9.84], [2.84, 4.04, 12.67], [0.95, 2.34, 12.94], [2.84, 0.05, 15.17], [0.95, 1.75, 15.44], [2.84, 2.82, 18.12], [0.95, 4.52, 18.39], [2.84, 2.23, 20.62], [0.95, 0.53, 20.89], [2.84, 4.04, 23.58], [0.95, 2.34, 23.84], [2.84, 0.05, 26.07], [0.95, 1.75, 26.34], [2.89, 2.85, 29.15], [1.0, 4.58, 29.31], [2.9, 2.31, 31.66], [1.0, 0.58, 31.84], [2.83, 7.39, 7.16], [0.94, 9.11, 7.37], [2.84, 6.83, 9.63], [0.94, 5.12, 9.84], [2.84, 8.61, 12.67], [0.95, 6.91, 12.94], [2.84, 4.62, 15.17], [0.95, 6.33, 15.44], [2.84, 7.39, 18.12], [0.95, 9.09, 18.39], [2.84, 6.81, 20.62], [0.95, 5.1, 20.89], [2.84, 8.61, 23.58], [0.95, 6.91, 23.84], [2.84, 4.62, 26.07], [0.95, 6.33, 26.34], [2.89, 7.41, 29.2], [1.0, -0.0, 29.38], [2.9, 6.83, 31.7], [1.0, 5.1, 31.8], [2.95, 6.45, 46.62], [1.06, 6.46, 44.89], [2.95, 4.94, 44.3], [1.06, 4.93, 42.57], [2.95, 6.44, 39.31], [1.06, 6.45, 37.58], [2.95, 4.92, 37.02], [1.06, 4.91, 35.27], [2.95, 0.35, 46.62], [1.06, 0.37, 44.89], [2.95, 7.99, 44.3], [1.06, 7.97, 42.57], [2.95, 0.34, 39.31], [1.06, 0.33, 37.57], [2.95, 7.96, 36.99], [1.06, 7.96, 35.25], [2.95, 3.4, 46.62], [1.06, 3.41, 44.89], [2.95, 1.89, 44.3], [1.06, 1.88, 42.57], [2.95, 3.38, 39.32], [1.06, 3.38, 37.59], [2.95, 1.86, 37.0], [1.06, 1.87, 35.26]], "largest_force_eV_per_A": 0.02}, "notes_on_the_results": {"known_limit": "Against measurements of liquid metals on crystals with a gap, this method's works of separation did worse than predicting no change. They are those of ideal, clean faces, and can be many times the measured ones, above all on diamond, SiC and nitrides. ", "warnings": ["The calculated cell of GeSe differs in shape from its measured one by over 5%, so the fit and the strains may not be the real crystal's."]}, "run_times": ["structure search with the learned potential PET-MAD and D3 (64 atoms): 90 s on 16 vCPUs (Intel Xeon).", "r²SCAN+rVV10 potentials and edges of a bulk crystal in our DFT code (8 atoms): 7 s on 16 vCPUs (AMD EPYC).", "HSE06 band edges of a bulk crystal in our DFT code (8 atoms): 10 s on 16 vCPUs (AMD EPYC).", "r²SCAN+rVV10 relaxation of a slab in our DFT code, 3 runs (24 to 64 atoms): 14 to 100 s each on 16 vCPUs (AMD EPYC).", "r²SCAN+rVV10 single point of a slab in our DFT code, 3 runs (24 to 64 atoms): 31 to 192 s each on 16 vCPUs (Intel Xeon)."]}